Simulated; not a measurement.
{"formula": "PrH2", "space_group": "Fm-3m", "property": "relaxed structure and ground state", "method": {"name": "B3LYP", "program": "our DFT code", "in_general": "The crystal is relaxed with density functional theory in our DFT code, a plane-wave PAW code, using B3LYP, a hybrid functional that was fitted to molecules, with a fifth of exact exchange, with spin. DFT starts from a learned potential's guess (PET-MAD or PET-OMat) where that lies near the starting structure, and from the starting structure too where the guess goes far. A few collinear magnetic orders are tried wherever a moment survives, and the relaxation keeps the starting symmetry unless such an order lowers it. All this is at 0 K, for perfectly ordered crystals, without zero-point energy, spin–orbit coupling, a Hubbard U or long-range dispersion forces. Here r²SCAN relaxes each crystal first and searches its magnetic orders. B3LYP then relaxes it again on a coarser k-mesh, and its energy is corrected to the usual mesh by the change that r²SCAN shows between the two. In HSE06, where we tested it, that leaves an error of about 2 meV per atom in an insulator, and up to 20 in a metal. Where both functionals give a crystal no moments and a gap of over 0.15 eV, and r²SCAN shows that the coarser mesh displaces its structure, that is corrected in the same way.", "caveats": ["Holding 4f in the core can leave false steps in formation energy against La and Lu, which keep it in the valence. We haven't measured them in B3LYP. A frozen 4f shell overstates the lanthanides' contraction. In our r²SCAN tests against measured cells, insulators' volumes were typically 2% too large with Pr or Nd and 1 to 2% too small with Dy to Tm, against 0.5% too large with Y, La or Lu.", "Our PAW files hold the 4f electrons of Pr in the core, as those of a trivalent ion, so its 4f moments and levels are left out unless a method treats that shell by name."]}, "notes": ["Pr is calculated as trivalent, with its 4f electrons held in the core, so their moment and levels are left out. Its PAW file is pslibrary's, regenerated by Quantum ESPRESSO 7.5's atomic code with an added f projector that was set by agreement with VASP.", "Holding 4f in the core can leave false steps in formation energy against La and Lu, which keep it in the valence. We haven't measured them in B3LYP. A frozen 4f shell overstates the lanthanides' contraction. In our r²SCAN tests against measured cells, insulators' volumes were typically 2% too large with Pr or Nd and 1 to 2% too small with Dy to Tm, against 0.5% too large with Y, La or Lu.", "B3LYP began from r²SCAN's result, and ran on a coarser k-mesh. Its energy is corrected to the usual mesh by the change that r²SCAN shows between the two, which in a metal leaves it uncertain by 5 to 20 meV per atom."], "structure": {"cell": {"a": 5.604}, "sites": [["Pr", "4a", 0, 0, 0], ["H", "8c", 0.25, 0.25, 0.25]], "relaxed_in": "B3LYP", "starting_structure": "a measured one, of the deuterated compound, from the Crystallography Open Database", "before_relaxation": {"space_group": "Fm-3m", "cell": {"a": 5.491}, "sites": [["Pr", "4a", 0, 0, 0], ["H", "8c", 0.25, 0.25, 0.25]]}}, "values": {"volume_Å3_per_atom": 14.66, "density_g_per_cm3": 5.4, "formation_energy_eV_per_atom": -0.714, "band_gap_eV": 0.0, "magnetic_order_without_4f_moments": "none"}, "measured": ["Measured at an unlisted temperature: a = 5.491 Å (Arons and Cable, Solid State Communications 55, 835, 1985; COD 1537670). That crystal had deuterium in place of hydrogen. The relaxed volume is 6.3% larger."], "notes_on_the_results": {"notes": ["Relaxed PrH₂: space group Fm-3m, 3 atoms in the primitive cell, 14.66 Å³ per atom, 5.40 g/cm³", "Neighbours: Pr has 8 H at 2.43 Å [PrH₈ cube]. H has 4 Pr at 2.43 Å. The shortest Pr–Pr distance is 3.96 Å.", "Formation energy: −0.714 eV per atom, from double hcp Pr (space group P6_3/mmc) and H₂ molecules.", "Magnetism: no moments. Pr's 4f moment is left out, since its 4f electrons are held in the core. No lower state with moments came from a search in r²SCAN.", "r²SCAN had relaxed the crystal to 14.32 Å³ per atom.", "Band gap (B3LYP): none, so it is a metal."]}, "run_times": {"this_calculation": ["Our DFT code, r²SCAN single point, 6 runs (3 atoms): from 4 s (9×9×9 k-mesh, light settings) to 8 s (9×9×9 k-mesh, spin-polarised, light settings) on 4 vCPUs, summing to 34 s.", "Our DFT code, r²SCAN relaxation, 2 runs (3 atoms): 6 s (1,024 k-points, 5 steps) and 17 s (17×17×17 k-mesh, 4 steps) on 4 vCPUs (Intel Xeon).", "Our DFT code, B3LYP relaxation (3 atoms, 8×8×8 k-mesh, 4 steps): 82 s on 16 vCPUs (Intel Xeon).", "Together these used 26 vCPU-minutes."]}}